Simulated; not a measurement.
{"formula": "DyS", "space_group": "Fm-3m", "property": "plasma frequency and Fermi velocity", "method": {"name": "r²SCAN", "program": "Our DFT code and BoltzTraP2 26.3.1", "known_error": "In our tests on 28 metals, its plasma frequencies missed the measured ones by 13% in the median and were mostly too high, most of all in the magnets Fe and FeSn, at 1.7 and 2.6 times the measured."}, "notes": ["BoltzTraP2 interpolated the bands from 165 irreducible k-points. The sums over the Fermi surface are at 300 K, without spin–orbit coupling. The plasma frequency is Drude's, unscreened. All electrons are taken to have one mean free path λ, which isn't calculated. Correlations that make electrons heavier are left out.", "The remaining notes are on the crystal's structure and ground state.", "Dy is calculated as trivalent, with its 4f electrons held in the core, so their moment and levels are left out. Its PAW file is pslibrary's, regenerated with an added f projector that was set by agreement with VASP."], "structure": {"cell": {"a": 5.503}, "sites": [["Dy", "4a", 0, 0, 0], ["S", "4b", 0.5, 0.5, 0.5]], "relaxed_in": "r²SCAN", "starting_structure": "a calculated one from the Materials Project"}, "values": {"plasma_frequency_eV": 7.16, "rms_fermi_velocity_1e5_m_per_s": 9.8, "resistivity_times_mean_free_path_1e-16_ohm_m2": 9.87}, "ground_state": {"method": "r²SCAN", "program": "our DFT code", "energy_above_hull_meV_per_atom": 0, "magnetic_order_without_4f_moments": "none"}, "run_times": {"this_property": ["Our DFT code, r²SCAN single point with band energies, 3 runs (2 atoms, 1,024 k-points): from 3 s (bands at 165 k-points) to 6 s (bands at 72 k-points) on 4 vCPUs (AMD EPYC), summing to 13 s.", "BoltzTraP2, band interpolation and Boltzmann transport, 2 runs (2 atoms, 3 bands): 6 s (72 irreducible k-points) and 9 s (165 irreducible k-points) on 4 vCPUs (Intel Xeon).", "Together these used 1.9 vCPU-minutes."]}}